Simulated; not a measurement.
{"property": "XPS core-level shifts at a defect", "host": "wurtzite BeO", "formula": "BeO", "space_group": "P6_3mc", "defect": "a vacancy of Be next to a vacancy of O", "symbol": "v_Be–v_O(-2)", "charge": -2, "series": ["Core-level shifts of the host's atoms around native defects in wurtzite BeO"], "method": "Every value is calculated by DFT, and not measured, in the plane-wave PAW program VASP 6.6.1. The cell has 224 sites, on a lattice from r²SCAN in our DFT code, with one mean-value k-point, a cutoff of 410 eV and the PAW files Be_GW and O. The start is the lowest state of this charge in an earlier search of many sites, shapes and spins, in r²SCAN and HSE06. Its relaxation is in the meta-GGA r²SCAN, as a closed shell. That state's bonds, charges and core levels are used to choose at most three atoms, within 5.5 Å of the defect. On that structure, r²SCAN, the screened hybrid HSE06 and the GGA PBEsol give each one's binding energy as the difference of two total energies (ΔSCF), without and with a whole core hole. Its electron leaves the cell, the valence electrons relax, and the atoms and the other core electrons are held. The hole has no spin, and there is no spin–orbit coupling. Such an energy holds a constant of the PAW file, so only its shift is given, from a reference in the same supercell. Our own code aligns each cell with the perfect one by its far atoms' core levels, and takes out the potential of a charged defect's images, as Kumagai and Oba's point charges (Phys. Rev. B 89, 195205) in the crystal's calculated static permittivity. Bader charges are from critic2, with the smooth valence density summed in the whole density's basins, so they can differ from all-electron ones. The warm-ups start from neutral atoms' density, which in a charged cell draws a harmless warning from VASP's mixer (BRMIX).", "definitions": "A positive shift is to a higher binding energy. It's that between two peaks of one sample, with one Fermi level, in the limit of few defects. A defect that moves the Fermi level also moves all the peaks together, which isn't counted. A charged defect's own potential is counted, with no screening by free carriers or by a nearby defect of the other sign. The initial-state part is from the Kohn–Sham core level in the ground state, and the screening part is the rest, which is negative where the electrons screen the hole better than at the reference. The final state is the one that an SCF with a closed shell reached, and there are no satellites, widths or intensities. Few atoms lie beside a dilute defect, so a shift doesn't show that its peak could be seen. A small v is a vacancy.", "lab_check": "This method missed its lab check, whose mark was a mean miss of 25%. On 36 shifts of a host's atom with one or two known bonds changed, r²SCAN's mean miss was 0.63 eV, or 56% of the measured shifts' mean size (59% in HSE06 and 52% in PBEsol). Of the 34 that were measured at 0.3 eV or more, it gave 33 the right sign and 1 almost no shift, but it gave the smaller shift of Si–H in silicon the wrong sign. All are lines of O, C, Si, Ge or As, so no metal's line was checked, and none was measured at a lone defect in a bulk crystal. They are of the same bond at a surface, at an interface or in a film, where its strain, screening and charge differ. Our shift was too large in 13 of the 14 where our defect was charged (mostly O–H), and too small in 15 of the 22 where it was neutral. On 6 shifts between two forms of a guest, mostly in heavily doped or implanted samples, r²SCAN's mean miss was 2.55 eV (89%), with every sign right. Most of that miss is from two shifts in SiO₂ between forms of opposite charge, which it made about 2.5 times too large.", "known_error": "In our tests in r²SCAN, a cell about twice as large moved 35 shifts at 16 charged defects by a mean 0.02 eV (1.5% of their mean size) and at most 0.08, and 12 shifts at 6 neutral ones by a mean 0.04 eV (6%) and at most 0.15, at a deep defect in silicon. A cutoff of 600 eV with harder PAW files for the light elements moved 20 shifts by a mean 0.01 eV (0.7%). Like atoms' core levels in the perfect cells differ by up to 0.04 eV, and mostly by under 0.01, so a shift of under 0.1 eV means little. Searching 61 defects again, with three times the random moves, found a lower state at 7 of their 183 stable charges (4%).", "notes": ["In r²SCAN 0.75 electrons lie in Bader basins with no nucleus, in the vacancy or in bonds, and no atom's charge counts them.", "For Be 1s, r²SCAN's initial-state shifts are rough, and so are its screening parts. The whole shifts aren't affected."], "lines": [{"line": "Be 1s", "atom": "Be3", "which": "the Be whose bonds the defect changes most, or one of several such, which is on or near a site of its own, 1.5 Å from the nearest part of the defect", "neighbours_in_r²SCAN": "3 O at 1.69 to 1.71 Å", "Bader_charge_in_r²SCAN_e": 1.35, "against": "the line of Be in the perfect crystal", "shift_eV": {"r²SCAN": -2.05, "HSE06": -1.96, "PBEsol": -1.88}, "agreement_between_methods": "The three methods agree on the sign. They span 0.17 eV, or 9% of their mean size.", "alignment_and_images_included_in_r²SCAN_eV": -1.06, "reference_sites_in_r²SCAN": [{"neighbours": "4 O at 1.64 to 1.65 Å", "Bader_charge_e": 1.72}]}, {"line": "O 1s", "atom": "O4", "which": "the O whose bonds the defect changes most, or one of several such, which is on or near a site of its own, 1.8 Å from the nearest part of the defect", "neighbours_in_r²SCAN": "3 Be at 1.54 to 1.55 Å", "Bader_charge_in_r²SCAN_e": -1.69, "against": "the line of O in the perfect crystal", "shift_eV": {"r²SCAN": -2.77, "HSE06": -2.79, "PBEsol": -2.72}, "agreement_between_methods": "The three methods agree on the sign. They span 0.07 eV, or 3% of their mean size.", "parts_in_r²SCAN_eV": {"initial_state": -2.82, "screening": 0.05}, "alignment_and_images_included_in_r²SCAN_eV": -1.06, "reference_sites_in_r²SCAN": [{"neighbours": "4 Be at 1.64 to 1.65 Å", "Bader_charge_e": -1.72}]}, {"line": "Be 1s", "atom": "Be14", "which": "of the Be at and around the defect, the one with the largest initial-state shift, which is on or near a site of its own, 2.6 Å from the nearest part of the defect", "neighbours_in_r²SCAN": "4 O at 1.54 to 1.71 Å", "Bader_charge_in_r²SCAN_e": 1.72, "against": "the line of Be in the perfect crystal", "shift_eV": {"r²SCAN": -1.6, "HSE06": -1.6, "PBEsol": -1.57}, "agreement_between_methods": "The three methods agree on the sign. They span 0.03 eV, or 2% of their mean size.", "alignment_and_images_included_in_r²SCAN_eV": -1.04, "reference_sites_in_r²SCAN": [{"neighbours": "4 O at 1.64 to 1.65 Å", "Bader_charge_e": 1.72}]}], "structure_in_r²SCAN": {"shape": "A 4-fold site of Be is empty. A 4-fold site of O is empty. The two empty sites are 1.65 Å apart.", "largest_force_eV_per_Å": 0.02, "nearest_and_most_shifted_atoms": {"columns": "atom, x, y and z (Å from the defect's middle), Bader charge (e), and initial-state shift (eV; Be 1s and O 1s) from its own site in the perfect crystal, or for one of the defect's own atoms from its reference", "rows": ["O4 -1.485 -0.858 -1.412 -1.69 -2.82", "O5 0.001 1.716 -1.412 -1.69 -2.82", "O6 1.486 -0.858 -1.412 -1.69 -2.82", "Be7 0.000 1.544 -2.950 +1.72 -1.55", "Be8 -1.337 -0.772 -2.950 +1.72 -1.55", "Be9 1.337 -0.772 -2.950 +1.72 -1.55", "Be10 -2.640 -0.018 -0.835 +1.72 -1.57", "Be11 -1.305 2.296 -0.834 +1.72 -1.57", "Be16 0.001 -0.001 3.483 +1.72 -0.96"]}, "primitive_cell_Å": ["2.6907 0.0000 0.0000", "-1.3454 2.3303 0.0000", "0.0000 0.0000 4.3706"], "supercell_matrix": [[-3, -5, 1], [-5, -3, -1], [4, 1, -2]], "nearest_image_Å": 12.5}, "run_times": ["r²SCAN relaxation in VASP, with core levels and a triplet's single point (222 atoms): 689 s on 16 vCPUs (AMD EPYC).", "r²SCAN relaxation of the perfect cell in VASP, with core levels (224 atoms): 248 s on 16 vCPUs (AMD EPYC).", "r²SCAN single point in VASP, and its Bader charges in critic2, 2 runs (222 to 224 atoms): 314 to 473 s each on 16 vCPUs (AMD EPYC).", "r²SCAN single points without a core hole and with each, in VASP, from a semilocal warm-up, 3 runs (222 to 224 atoms): 400 to 518 s each on 16 vCPUs (AMD EPYC).", "HSE06 single point without a core hole, in VASP, from a semilocal warm-up, 2 runs (222 to 224 atoms): 875 to 876 s each on 16 vCPUs (AMD EPYC, Intel Xeon).", "HSE06 single point with a core hole, in VASP, from a semilocal warm-up, 5 runs (222 to 224 atoms): 675 to 1,200 s each on 16 vCPUs (AMD EPYC).", "PBEsol single points without a core hole and with each, in VASP, from a semilocal warm-up, 3 runs (222 to 224 atoms): 211 to 465 s each on 16 vCPUs (AMD EPYC).", "PBEsol single point without a core hole, in VASP, from a semilocal warm-up (224 atoms): 63 s on 16 vCPUs (AMD EPYC)."]}